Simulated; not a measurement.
{"formula": "Mg4MoRh5", "space_group": "P4/mmm", "property": "optical response and colour of a metal", "method": {"name": "r²SCAN", "program": "dft", "known_error": "In our tests on 21 metals, its reflectance near 633 nm missed the measured one by 4 percentage points in the median, but by 19 to 28 in copper, TiN and AuAl₂, and in an earlier test by 38 in VN."}, "notes": ["The spectrum is that of independent particles, without local fields or spin–orbit coupling. The free electrons' damping isn't calculated, but taken as 0.1 eV. The transitions between bands are smeared by 0.1 eV, and their lifetimes, which would smooth peaks and dips, are left out.", "A reflectance is a flat surface's at normal incidence, and the colour is that of its mirror reflection in daylight. They and ε are means over polarisations. The film is free-standing and has that mean ε, and the sunlight is AM1.5G. The sphere is far smaller than the wavelength, and a value for a range is a mean over photon energy. The dip is the lowest clear local minimum from 390 to 750 nm, and its place is only rough.", "The lowest plasmon is taken as the first energy at which ε₁ rises through zero with an ε₂ under 2, or under 5 if that zero is sharp. The strongest peak of energy loss can lie far higher. Over 8 eV ε₁ often grazes zero, so the plasmon can be many eV wide, and another zero could have counted. Its energy hasn't been tested against measurement."], "values": {"unscreened_plasma_energy_of_free_electrons_eV": 5.34, "least_unscreened_plasma_energy_over_polarisations_eV": 3.87, "polarisation_of_plasmon_and_onset": "across c", "lowest_plasmon_eV": 14.19, "interband_onset_eV": null, "reflectance_percent": {"450 nm": 53, "550 nm": 58, "633 nm": 59, "650 nm": 59}, "permittivity_at_633_nm": {"ε1": -5.4, "ε2": 19}, "dip_in_reflectance": {"wavelength_nm": 390, "reflectance_percent": 48}, "interband_ε2": {"0.5 eV": 82, "0.75 eV": 38, "1 eV": 27, "1.25 eV": 28, "1.5 eV": 24, "2 eV": 18, "3 eV": 12, "5 eV": 6.6}, "plasmonic_quality_−ε1/ε2_at_633_nm": 0.29, "colour_CIELAB": {"L*": 81, "a*": -1, "b*": 4, "C*": 4}, "sunlight_absorbed_by_an_opaque_piece_percent": 35, "daylight_through_a_10_nm_film_percent": 25, "width_of_hyperbolic_range_eV": 0.0, "absorption_of_a_small_sphere_in_water_um2_per_um3": {"400 to 700 nm": 18, "700 to 1350 nm": 5.0}, "mean_interband_ε2_from_800_to_2500_nm": 35}, "structure": {"cell": {"a": 3.021, "c": 16.039}, "sites": [["Mg", "2g", 0, 0, 0.2069], ["Mg", "2g", 0, 0, 0.4019], ["Mo", "1a", 0, 0, 0], ["Rh", "1d", 0.5, 0.5, 0.5], ["Rh", "2h", 0.5, 0.5, 0.1017], ["Rh", "2h", 0.5, 0.5, 0.3031]], "relaxed_in": "r²SCAN", "starting_structure": "a calculated one from the Alexandria database"}, "ground_state": {"method": "r²SCAN", "program": "dft", "energy_above_hull_meV_per_atom": 74, "magnetic_order": "none"}, "notes_on_the_results": {"notes": ["The free electrons' plasma energy is 5.34 eV (5.9 across c and 3.9 along c). The plasmon is given for light polarised across c, where the crystal conducts best. That polarisation's ε₁ first rises through zero at 7.90 eV, but with an ε₂ of 2.1 that is too damped to count as a plasmon. With such a loss a zero counts only if its width is under a fifth of its energy, and this one's width is 2.29 eV. The lowest zero that is sharp, or has little loss, is the plasmon at 14.19 eV. By axis, the lowest plasmons are: none under 8 eV (a zero at 7.90 eV is too damped) across c and 7.94 eV (a zero at 2.92 eV is too damped) along c.", "For light polarised across c, the ε₂ of the transitions between bands is already over 1 at 0.3 eV, the lowest energy that is looked at, so no onset is given. A clear window, in which it stays under 1 just above the plasmon, is looked for only where the plasmon lies under 5 eV.", "At 633 nm, depending on the polarisation, it reflects 58% across c and 62% along c, a contrast of 4 points.", "The absorption of a small sphere of it in water has no strong, clear peak between 0.5 and 5 eV, but rises to 81 μm² per μm³ by 5 eV. The sphere's plasmon needs ε₁ near −3.5 and a small ε₂.", "From 2.93 eV to 3.48 eV, ε₁ is negative for one polarisation and positive for another. But to count as hyperbolic it has to be larger in size than ε₂ in both, and no such range is 0.05 eV wide. Within that stretch it comes nearest at 3.32 eV, where ε is −3.5 + 12i across c and 4.1 + 14i along c."]}, "run_times": {"this_property": ["r²SCAN single point with independent-particle optics (10 atoms, 392 k-points, 148 bands, k·p interpolation between the k-points): 1.7 min on 4 vCPUs (AMD EPYC)."]}}